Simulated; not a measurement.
{"formula": "HgCdS2", "space_group": "Pmn2_1", "property": "lattice thermal conductivity", "of": {"temperature_K": 600}, "method": {"name": "the phonons' Boltzmann equation with three-phonon, four-phonon and isotope scattering, and wave-like tunnelling between branches, on forces from r²SCAN+rVV10", "program": "The DFT code, phono3py 4.13 and FourPhonon 1.3, with our own scripts for the force constants", "known_error": "In our tests near 300 K, some in PBEsol, crystals that were too anharmonic for this method or had imaginary modes came out at 0.3 to 4 times the measured value."}, "notes": ["Hg and Cd are ordered here on sites with like surroundings, over which a real sample may mix them at random. The conductivity is the ordered model's. Scattering by disorder is left out, so the disordered alloy's may be several times lower, above all where it mixes unlike masses.", "Wavevectors q are in the reciprocal axes of the conventional cell.", "The values leave out spin–orbit coupling.", "The remaining notes are on the crystal's structure and ground state.", "Without spin–orbit coupling, a narrow gap in r²SCAN+rVV10 of a compound of Sb, Te, Hg or Tl can be too wide as well as too narrow."], "caution": "Some of these results are doubtful; see the notes after them.", "values": {"conductivity_W_per_m_K": null}, "structure": {"cell": {"a": 4.162, "b": 7.18, "c": 6.78}, "sites": [["Hg", "2a", 0, 0.0849, 0], ["Cd", "2a", 0, 0.4174, 0.4981], ["S", "2a", 0, 0.0846, 0.6222], ["S", "2a", 0, 0.4207, 0.1242]], "relaxed_in": "r²SCAN+rVV10", "starting_structure": "a calculated one from the Alexandria database"}, "ground_state": {"method": "r²SCAN+rVV10", "program": "dft", "energy_above_hull_meV_per_atom": 25, "magnetic_order": "none"}, "notes_on_the_results": {"notes": ["The conductivity isn't settled, since in displacements as large as thermal motion's at 600 K the cubic forces are 36.2% of the harmonic ones, and we trust force constants of the lattice at rest only up to 30%. The fitted force constants give no imaginary phonon.", "Its phonons' widths are on average 16.1% of their frequencies, counting none as over 100%, where we trust this perturbation theory only up to 8%. Without four-phonon scattering, whose calculated rates are unsure once they are so high, the mean width would be 6.1%. The solution itself came to 0.48 W/(m K), as a mean over directions. That and the figures below may be far off, and count as no values. In our tests, crystals that were too anharmonic mostly came out at 0.4 to 0.9 times their measured conductivities, but CuI at 4 times. The force constants were fitted to the forces in 178 randomly displaced supercells, with Born charges found by perturbation theory with r²SCAN.", "By direction, the solution came to 0.57 W/(m K) along a, 0.37 along b and 0.50 along c.", "The heat capacity is 1.61 MJ/(m³ K). In displacements as large as classical thermal motion's, the cubic forces are 36% of the harmonic ones. The strongest bonds set that figure, which says little of a loosely held atom. Over all the modes, most of which carry little heat, the phonons' widths are on average 16.1% of their frequencies, and would be 6.1% without four-phonon scattering. Four-phonon collisions make 50% of the scattering of those that carry the heat.", "Half of the heat is carried by phonons below 54 cm⁻¹, and nine tenths below 117, in a spectrum that reaches 297 and whose widest gap runs from 133 to 194. Half is carried by free paths of over 2.3 nm, in modes that hold 3.2% of the heat capacity. Half is carried by phonons that are faster than 1.2 km/s, and half by those that live longer than 1.6 ps. These medians follow whichever modes still carry the heat, so more scattering can raise them.", "By frequency, in steps of 25 cm⁻¹ from zero, the shares of the heat are 29, 17, 25, 16, 7, 1, 0, 0 and 1%, with 4% above 225. By branch, counted from the lowest at each wavevector, the first 6 carry 13, 14, 2, 3, 5 and 4%, and the other 18 together 60%.", "These are the 8 modes with the largest shares of the heat on this mesh of 1,377 wavevectors, each with its number of equivalent wavevectors, its frequency, speed and lifetime, and their joint share: branch 2 at q = (0, 1/9, 1/9), ×4, 13 cm⁻¹, 2.1 km/s, 13 ps, 1.8%; branch 2 at q = (1/17, 0, 1/9), ×4, 12 cm⁻¹, 2.0 km/s, 14 ps, 1.7%; branch 2 at q = (0, 0, 1/9), ×2, 7 cm⁻¹, 1.2 km/s, 50 ps, 1.5%; branch 1 at q = (1/17, 0, 0), ×2, 7 cm⁻¹, 1.5 km/s, 39 ps, 1.5%; branch 1 at q = (0, 1/9, 0), ×2, 7 cm⁻¹, 1.3 km/s, 44 ps, 1.4%; branch 2 at q = (1/17, 0, 0), ×2, 7 cm⁻¹, 1.5 km/s, 38 ps, 1.4%; branch 1 at q = (1/17, 0, 1/9), ×4, 10 cm⁻¹, 1.4 km/s, 24 ps, 1.3%; branch 1 at q = (1/17, 1/9, 1/9), ×8, 11 cm⁻¹, 1.5 km/s, 11 ps, 1.3%. The modes nearest Γ also stand for the longer waves that the mesh misses, so their shares, and those of the lowest frequencies, depend on the mesh. The four-phonon rates are sampled at random, so the lifetime and share of a mode that is scattered mostly that way can be far off.", "It would be 107% higher without four-phonon scattering, the same with one isotope of each element, and 1% lower by relaxation times, which treat every collision as resisting the flow. The rise without four-phonon scattering is more than those collisions' share suggests, partly since it rests on modes with little other scattering, which are sampled coarsely. Tunnelling between modes gives 36% of it, or 0.17 W/(m K), which is left out of the shares of the heat above. Our own correction for the longest sound waves, which phono3py's mesh samples poorly, gives 5% of the conductivity. In grains of 100 nm, whose walls scatter every phonon, it is 0.46 W/(m K), or 96% as much. Of the heat in those grains, tunnelling aside, half is carried below 57 cm⁻¹ and nine tenths below 119, and the lowest three branches carry 24%. With the bulk crystal's tunnelling, the conductivity within such a grain is 0.55 W/(m K) along a, 0.35 along b and 0.47 along c. Tunnelling isn't calculated again for the mean values without four-phonon scattering, with one isotope of each element and in grains, but is held at 0.17 W/(m K).", "By the fitted force constants, the lowest optical mode at Γ is 19 cm⁻¹, moving the atoms mostly along a, with 93% of its kinetic energy on Hg; and the lowest mode of the waves that double the cell, at q = (1/2, 1/2, 1/2), is 17 cm⁻¹, with 94% of its kinetic energy on Hg. Under 40 cm⁻¹ the fit can be off by tens of cm⁻¹, and can hide a weak instability.", "At 600 K its phonons are strongly damped. Heat then also shifts their frequencies, which is left out, and can change the value by a third or more.", "Its harmonic spectrum, by frozen waves, leaves it unsettled whether any mode is imaginary."]}, "run_times": {"this_property": ["Drawing of randomly displaced supercells: 1 s on 4 vCPUs (AMD EPYC).", "r²SCAN+rVV10 single point, 138 runs: from 7 s (32 atoms, 2×2×2 k-mesh) to 29 s (40 atoms, 3×3×3 k-mesh) on 16 vCPUs (AMD EPYC), summing to 27 min.", "r²SCAN+rVV10 single point, 44 runs: from 14 s (24 atoms, 2×2×2 k-mesh) to 29 s (24 atoms, 12 k-points) on 4 vCPUs (AMD EPYC), summing to 15 min.", "r²SCAN DFPT permittivity and Born charges with their ground state (8 atoms, 180 k-points, further k-points of its own for the field's response): 51 s on 16 vCPUs (AMD EPYC).", "phono3py and FourPhonon, phonon Boltzmann transport with three-phonon scattering and randomly sampled four-phonon processes, after a fit of force constants to given forces (8 atoms, 1,377 three-phonon q-points): 4.4 min on 16 vCPUs (AMD EPYC).", "Together these used 9.6 vCPU-hours."]}}